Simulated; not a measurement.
{"formula": "Cs2Sr2NpS6", "space_group": "C2/m", "property": "magnetic ground state among collinear orders", "method": {"name": "r²SCAN+rVV10", "program": "dft", "known_error": "On compounds of Ce, Yb and the actinides in our tests, it told rightly whether a magnet has a net moment or is an antiferromagnet in 29 of 41, and gave moments to 30 of 43 that have no magnetic order."}, "notes": ["The moments are spins alone, and a site's is that within a sphere whose radius is about 0.4 of its atom's shortest bond.", "A label such as S1 counts that element's sites, in the structure's order.", "The values with spin–orbit coupling rest on a further run, with no atom moved and the spins started along c. All the others leave it out. A small change in an actinide's spin doesn't show that the coupling matters little.", "A partly filled 5f shell has several states in r²SCAN, and a calculation can end in one that is up to 0.1 eV per atom above the lowest, with another gap and another ranking of the magnetic orders.", "The moments on neptunium are the spins alone, without the orbital moment, which opposes the spin and is usually as large or larger. The real moments on neptunium, and their order, may be quite different, or they may vanish.", "r²SCAN puts the filled 5f levels of neptunium too high and the empty ones too low, so the real gap may be much wider than r²SCAN's."], "caution": "Some of these results are doubtful; see the notes after them.", "structure": {"cell": {"a": 7.309, "b": 12.405, "c": 8.441, "beta": 107.63}, "sites": [["Cs", "4g", 0, 0.1774, 0], ["Sr", "4h", 0, 0.3351, 0.5], ["Np", "2c", 0, 0, 0.5], ["S", "4i", 0.2222, 0, 0.3164], ["S", "8j", 0.2095, 0.1462, 0.6828]], "relaxed_in": "r²SCAN+rVV10", "starting_structure": "a calculated one from the Alexandria database"}, "values": {"magnetic_order": "antiferromagnetic", "kind_of_order_is_decided_in_this_method": true, "net_moment_μB_per_formula_unit": 0.0, "site_moments_μB": {"Np": [1.68, -1.68], "S1": [0.1, -0.1], "S2": [0.1, -0.1]}, "with_spin_orbit": {"sizes_of_spin_moments_μB": {"Np": 1.49}}, "without_it_on_the_same_k_points": {"sizes_of_spin_moments_μB": {"Np": 1.68}}, "list_of_orders": [{"order": "the ground state's order (spins opposed in half of the Np–Np pairs at 7.20 Å and all at 8.44 Å)", "energy_meV_per_magnetic_atom": -1.4}, {"order": "spins opposed in half of the Np–Np pairs at 7.20 Å and none at 8.44 Å", "energy_meV_per_magnetic_atom": -1.4}, {"order": "spins opposed in all of the Np–Np pairs at 7.20 Å and none at 8.44 Å", "energy_meV_per_magnetic_atom": -1.3}, {"order": "spins opposed in all of the Np–Np pairs at 7.20 Å and all at 8.44 Å", "energy_meV_per_magnetic_atom": -1.1}, {"order": "parallel spins", "energy_meV_per_magnetic_atom": 0}]}, "ground_state": {"method": "r²SCAN+rVV10", "program": "dft", "energy_above_hull_meV_per_atom": 81}, "notes_on_the_results": {"notes": ["By their coarse meshes of k-points, the list's energies can be several meV off.", "Spins are opposed in half of the Np–Np pairs at 7.20 Å and in all at 7.31 Å. The spins form alternating (1 1 −1) layers, 5.6 Å apart. With its spins parallel, the net moment is 1.00 μB per formula unit, which counts the spin outside the spheres too. The spins lie 7.2 Å or more apart and hardly couple, so they would be paramagnetic at all but the lowest temperatures.", "This is the lowest state found from seven collinear starts. The list's distances and energies, per Np, are from rougher runs with fewer k-points, on the structure relaxed from parallel spins. With the full k-points, and relaxed only where that promised a gain, this state lies 1.4 meV per Np below parallel spins. Relaxing this order promised next to no gain, so its structure is the one to which the parallel start relaxed. The list leaves out further states, from −0.4 up."]}}